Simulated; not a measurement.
{"formula": "C6H4Br5Mo2S4", "space_group": "R-3", "property": "Bader charges", "method": {"name": "r²SCAN+rVV10, with Bader's analysis of the density", "program": "our DFT code", "known_error": "In our tests on over 100 crystals, our DFT code's and VASP's mean charges of an element differed by 0.01 e in the median, and by about 0.3 e at most, in perchlorates, where our DFT code's match a calculation with all the electrons."}, "notes": ["Sites are numbered by element in the order of the structure's list, and are given only where an element's atoms differ by 0.05 e or more.", "A Bader charge is not an oxidation state: in a salt it's usually smaller, and in an alloy it also counts how the atoms share the space.", "Our own script averages the atoms' charges, and gives any maximum of the density on a bond between two like atoms of a non-metal or metalloid to those atoms.", "The remaining notes are on the crystal's structure and ground state.", "r²SCAN+rVV10 can choose the wrong magnetic order, or give one to a crystal that really has none."], "caution": "The crystal's structure or ground state is in some doubt; see the notes after the results.", "structure": {"cell": {"a": 16.84, "c": 14.746}, "sites": [["Mo", "18f", 0.0011, 0.0903, 0.4273], ["C", "18f", 0.0329, 0.4867, 0.5011], ["C", "18f", 0.0326, 0.8436, 0.1378], ["C", "18f", 0.0512, 0.7914, 0.193], ["H", "18f", 0.0264, 0.5489, 0.8876], ["H", "18f", 0.0818, 0.9114, 0.1137], ["S", "18f", 0.0198, 0.3925, 0.4424], ["S", "18f", 0.0797, 0.2001, 0.8953], ["Br", "3a", 0, 0, 0], ["Br", "6c", 0, 0, 0.2821], ["Br", "18f", 0.0017, 0.1808, 0.5719], ["Br", "18f", 0.004, 0.2172, 0.3241]], "relaxed_in": "r²SCAN+rVV10", "starting_structure": "a measured one from the Crystallography Open Database"}, "values": {"mean_charges_e": {"Mo": 0.95, "C": -0.24, "H": 0.16, "S": 0.39, "Br": -0.53}, "charges_of_unlike_sites_e": {"C1": -0.35, "C2": -0.19, "C3": -0.19, "Br1": -0.68, "Br2": -0.44, "Br3": -0.45, "Br4": -0.62}, "mean_basin_volumes_Å3": {"Mo": 13.7, "C": 11.5, "H": 6.1, "S": 25.0, "Br": 34.6}}, "ground_state": {"method": "r²SCAN+rVV10", "program": "our DFT code", "energy_above_hull_meV_per_atom": 238, "magnetic_order": "ferromagnetic", "kind_of_order_is_decided_in_this_method": false}, "notes_on_the_results": {"notes": ["The basins leave out 2% of the cell, where the density is under 0.001 electrons per bohr³.", "The remaining notes are on the crystal's structure and ground state.", "In r²SCAN+rVV10, a gap as narrow as this crystal's is often half the real one, or less."]}, "run_times": {"this_property": ["Our DFT code, r²SCAN+rVV10 single point with Bader charges (63 atoms, 54 k-points, spin-polarised): 2.9 min on 16 vCPUs (Intel Xeon)."]}}